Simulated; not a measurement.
{"material": "amorphous Ga₀.₇Ba₀.₃O₁.₃₅ on Si", "family": "amorphous insulators on silicon, germanium and other cubic channels", "design": {"channel": "Si", "host": "Ga", "guest": "Ba", "share": 0.3, "nitrogen": 0}, "what": "one periodic stack of amorphous Ga₀.₇Ba₀.₃O₁.₃₅ and Si(001), with two interfaces", "formula": "Ba16Ga38O89Si88", "method": "A stack is periodic, with two abrupt interfaces on Si(001), and has no native oxide, interlayer, hydrogen or fixed charge. The insulator has just enough extra anions to take the electrons of the faces' cut bonds. The insulator was melted and quenched between the faces by the learned potential PET-MAD, with every mass set to 25 u, under restraints that keep the channel whole, its back bonds free of anions, the anions apart and the film unpolarised. Then r²SCAN relaxed it for up to about eight steps at one k-point, with the channel's inner planes held, and lined up the two sides by the potentials at their atoms. The insulator's edges are medians over 6 cells of the glass alone, which PET-MAD quenched and r²SCAN relaxed. They are from PBE0 with 1/ε∞ of exact exchange, in one snapshot of PET-MAD's zero-point and 300 K vibrations. The channel's edges are HSE06's at r²SCAN's lattice, with the valence edge raised as spin–orbit coupling raises r²SCAN's. The code is our DFT code, but for the channel's lattice and spin–orbit shift and the glass's ε∞, which are VASP's.", "check_against_measurements": {"summary": "This method failed its check, against internal photoemission from one group on 12 channels and photoemission from seven groups on silicon. Between channels, a change in the insulator's conduction edge over the channel's valence edge was 0.68 eV off (root mean square), where 0.5 was allowed and predicting no change gives 0.70. A change of insulator was 0.69 eV off for electrons, against 0.64, and 0.87 for holes, against 0.92. Without silica, both were about twice as far off as predicting no change. Against internal photoemission, the conduction edges of insulators other than silica lay 0.5 eV too low on silicon, on average, and 0.5 eV too high on germanium. Barriers for holes were 0.7 eV too high on average, and Al₂O₃'s and HfO₂'s on silicon 0.9 to 2.3 eV too high. Nine of the alloy channels weren't compared, SiGe among them. The channel's gap, which the barrier for electrons subtracts, is unchecked, as are the density, the permittivity and the bonds.", "properties": {}}, "caveats": ["The potential feels no long-range field, and it sets where the ions near the interface end up, and so the interface's dipole. Melting eight pairs again in r²SCAN moved their mean barriers by up to 0.7 eV, and the standard errors leave that out.", "A stack has a gap if r²SCAN gives it over 0.3 eV at its one k-point. The others are averaged in, and the mean is unsound if they are the majority.", "By our own rule, a cell is partly crystallised if its cations' strongest Bragg peak is over half a perfect crystal's. Glassy ones have 0.15 to 0.4 of it, and some lie between.", "The hybrid's gaps of these glasses can miss those of real films by about 2 eV either way. Silica's is 9.9 eV against a measured 8.9 (Afanas'ev and Stesmans, 2000)."], "this_stack": {"electron_barrier_ev": -0.053, "hole_barrier_ev": 4.001, "r2scan_gap_at_one_k_point_ev": 0.578}, "mean_of_all_stacks": {"electron_barrier_ev": 0.167, "hole_barrier_ev": 3.78, "percent_with_a_gap": 60.0}, "partly_crystallised": false, "strongest_bragg_peak_of_the_cations": 0.148, "mean_atom_of_the_channel_faces": {"bonds_to_insulator_anions": 2.062, "bonds_to_insulator_cations": 0.0, "bonds_along_the_face": 0.0, "share_with_under_four_bonds": 0.0}, "largest_force_left_ev_angstrom": 0.062, "quench_ps": 14.4, "structure_from_learned_potential": {"lattice_angstrom": [[10.88, 0.0, 0.0], [0.0, 10.88, 0.0], [0.0, 0.0, 34.347]], "sites_fractional": [["Si", 0.9899, 0.979, 0.3914], ["Si", 0.2769, 0.2568, 0.3975], ["Si", 0.9789, 0.4651, 0.4003], ["Si", 0.2872, 0.7576, 0.3965], ["Si", 0.4797, 0.9815, 0.4082], ["Si", 0.766, 0.2591, 0.3992], ["Si", 0.4722, 0.4755, 0.3919], ["Si", 0.7841, 0.7657, 0.3961], ["Si", 0.1251, 0.3653, 0.3601], ["Si", 0.3844, 0.1164, 0.3596], ["Si", 0.1361, 0.8659, 0.3561], ["Si", 0.3782, 0.6222, 0.3526], ["Si", 0.6279, 0.369, 0.3577], ["Si", 0.875, 0.1252, 0.3566], ["Si", 0.6273, 0.8778, 0.3637], ["Si", 0.8839, 0.6177, 0.3577], ["Si", 0.0012, 0.2481, 0.3173], ["Si", 0.2528, 0.0002, 0.3177], ["Si", 0.0038, 0.7466, 0.317], ["Si", 0.2443, 0.4966, 0.3174], ["Si", 0.5021, 0.2467, 0.3178], ["Si", 0.7464, 0.9995, 0.3188], ["Si", 0.5069, 0.7544, 0.318], ["Si", 0.7493, 0.4992, 0.3179], ["Si", 0.125, 0.125, 0.2772], ["Si", 0.375, 0.375, 0.2772], ["Si", 0.125, 0.625, 0.2772], ["Si", 0.375, 0.875, 0.2772], ["Si", 0.625, 0.125, 0.2772], ["Si", 0.875, 0.375, 0.2772], ["Si", 0.625, 0.625, 0.2772], ["Si", 0.875, 0.875, 0.2772], ["Si", 0.0, 0.0, 0.2376], ["Si", 0.25, 0.25, 0.2376], ["Si", 0.0, 0.5, 0.2376], ["Si", 0.25, 0.75, 0.2376], ["Si", 0.5, 0.0, 0.2376], ["Si", 0.75, 0.25, 0.2376], ["Si", 0.5, 0.5, 0.2376], ["Si", 0.75, 0.75, 0.2376], ["Si", 0.125, 0.375, 0.198], ["Si", 0.375, 0.125, 0.198], ["Si", 0.125, 0.875, 0.198], ["Si", 0.375, 0.625, 0.198], ["Si", 0.625, 0.375, 0.198], ["Si", 0.875, 0.125, 0.198], ["Si", 0.625, 0.875, 0.198], ["Si", 0.875, 0.625, 0.198], ["Si", 0.0, 0.25, 0.1584], ["Si", 0.25, 0.0, 0.1584], ["Si", 0.0, 0.75, 0.1584], ["Si", 0.25, 0.5, 0.1584], ["Si", 0.5, 0.25, 0.1584], ["Si", 0.75, 0.0, 0.1584], ["Si", 0.5, 0.75, 0.1584], ["Si", 0.75, 0.5, 0.1584], ["Si", 0.125, 0.125, 0.1188], ["Si", 0.375, 0.375, 0.1188], ["Si", 0.125, 0.625, 0.1188], ["Si", 0.375, 0.875, 0.1188], ["Si", 0.625, 0.125, 0.1188], ["Si", 0.875, 0.375, 0.1188], ["Si", 0.625, 0.625, 0.1188], ["Si", 0.875, 0.875, 0.1188], ["Si", 0.9997, 0.0, 0.0771], ["Si", 0.2469, 0.2548, 0.0785], ["Si", 0.9978, 0.5061, 0.0791], ["Si", 0.2465, 0.7556, 0.0766], ["Si", 0.4947, 0.0051, 0.0812], ["Si", 0.752, 0.248, 0.0804], ["Si", 0.4941, 0.5078, 0.0775], ["Si", 0.7517, 0.7483, 0.0783], ["Si", 0.1288, 0.3887, 0.0388], ["Si", 0.3732, 0.1291, 0.0405], ["Si", 0.1176, 0.8768, 0.034], ["Si", 0.3749, 0.6389, 0.0341], ["Si", 0.6289, 0.3785, 0.0436], ["Si", 0.8772, 0.13, 0.0379], ["Si", 0.6202, 0.8812, 0.0433], ["Si", 0.8855, 0.635, 0.0373], ["Si", 0.9845, 0.2842, 0.0011], ["Si", 0.2646, 0.9961, 0.9978], ["Si", 0.0184, 0.7466, 0.9834], ["Si", 0.2264, 0.5331, 0.9957], ["Si", 0.5224, 0.2393, 0.0044], ["Si", 0.7206, 0.0218, 0.0034], ["Si", 0.4864, 0.7957, 0.9968], ["Si", 0.7718, 0.4819, 0.0046], ["Ga", 0.9602, 0.0962, 0.7113], ["Ga", 0.0063, 0.9211, 0.7836], ["O", 0.0603, 0.148, 0.8858], ["O", 0.4723, 0.1218, 0.801], ["Ga", 0.3562, 0.2169, 0.8552], ["Ga", 0.5246, 0.8126, 0.5848], ["O", 0.9579, 0.43, 0.5266], ["O", 0.3027, 0.0597, 0.8663], ["O", 0.3104, 0.4686, 0.6996], ["Ga", 0.0785, 0.3061, 0.664], ["O", 0.5622, 0.7908, 0.9559], ["Ga", 0.2652, 0.8466, 0.6288], ["O", 0.6604, 0.2966, 0.7083], ["O", 0.2927, 0.2872, 0.9045], ["O", 0.0875, 0.8739, 0.8695], ["O", 0.713, 0.2019, 0.4377], ["Ga", 0.9724, 0.8353, 0.908], ["Ga", 0.5953, 0.0703, 0.5924], ["Ga", 0.6099, 0.1954, 0.8282], ["O", 0.6776, 0.1745, 0.6287], ["O", 0.4214, 0.7913, 0.6263], ["O", 0.6428, 0.9168, 0.606], ["O", 0.4998, 0.3805, 0.6393], ["Ga", 0.1026, 0.6288, 0.7628], ["Ba", 0.7573, 0.5358, 0.7433], ["O", 0.4888, 0.0349, 0.4564], ["Ba", 0.942, 0.7935, 0.6736], ["Ga", 0.9307, 0.7275, 0.8293], ["O", 0.5094, 0.5476, 0.4311], ["O", 0.4369, 0.8876, 0.5407], ["O", 0.6213, 0.1311, 0.9903], ["O", 0.2318, 0.49, 0.584], ["O", 0.0979, 0.0468, 0.8046], ["Ga", 0.9182, 0.5181, 0.8679], ["Ga", 0.5563, 0.9676, 0.5082], ["Ga", 0.3824, 0.6841, 0.7718], ["Ga", 0.4065, 0.3933, 0.9291], ["O", 0.6, 0.1019, 0.5391], ["O", 0.648, 0.5595, 0.4979], ["Ga", 0.499, 0.482, 0.4782], ["O", 0.289, 0.322, 0.8193], ["Ga", 0.2796, 0.9691, 0.5401], ["Ga", 0.7002, 0.1789, 0.7468], ["Ga", 0.5753, 0.2502, 0.6652], ["Ga", 0.852, 0.1485, 0.6269], ["O", 0.6798, 0.8618, 0.503], ["O", 0.237, 0.686, 0.4328], ["O", 0.8643, 0.8761, 0.8113], ["O", 0.9661, 0.6806, 0.8803], ["Ba", 0.8329, 0.1871, 0.9185], ["O", 0.2435, 0.0719, 0.9568], ["O", 0.1049, 0.4735, 0.7818], ["Ba", 0.5682, 0.6545, 0.8418], ["Ga", 0.1656, 0.1925, 0.9263], ["O", 0.8208, 0.9068, 0.8945], ["O", 0.0816, 0.4641, 0.8632], ["O", 0.8023, 0.4279, 0.8934], ["Ga", 0.5853, 0.5531, 0.5482], ["Ga", 0.1269, 0.1005, 0.4714], ["O", 0.3744, 0.3677, 0.4069], ["O", 0.1744, 0.7042, 0.6471], ["O", 0.1395, 0.9694, 0.5067], ["Ga", 0.1863, 0.5866, 0.6922], ["O", 0.687, 0.5287, 0.9695], ["O", 0.1278, 0.6525, 0.526], ["O", 0.3158, 0.6067, 0.8202], ["O", 0.8693, 0.3664, 0.4093], ["O", 0.6643, 0.2927, 0.7877], ["Ga", 0.2509, 0.5403, 0.5322], ["Ga", 0.7276, 0.7084, 0.4884], ["O", 0.7488, 0.966, 0.9607], ["O", 0.5264, 0.5964, 0.7659], ["O", 0.2596, 0.1895, 0.4423], ["O", 0.7419, 0.6732, 0.6849], ["Ba", 0.9803, 0.2634, 0.8086], ["O", 0.091, 0.8247, 0.9474], ["O", 0.0398, 0.2403, 0.9593], ["Ba", 0.0503, 0.7611, 0.4607], ["O", 0.2659, 0.9698, 0.6676], ["O", 0.8682, 0.1654, 0.75], ["O", 0.513, 0.4924, 0.9023], ["O", 0.4228, 0.546, 0.5242], ["O", 0.4748, 0.2818, 0.962], ["O", 0.6178, 0.6736, 0.5815], ["O", 0.5194, 0.2248, 0.872], ["Ba", 0.7523, 0.4993, 0.6251], ["O", 0.1098, 0.6199, 0.9801], ["O", 0.4154, 0.2021, 0.6866], ["Ga", 0.1409, 0.0251, 0.8576], ["Ba", 0.2644, 0.0321, 0.7428], ["Ga", 0.7299, 0.803, 0.9379], ["Ba", 0.4242, 0.3087, 0.5648], ["Ga", 0.4014, 0.1817, 0.4756], ["O", 0.6062, 0.8982, 0.8325], ["O", 0.939, 0.2944, 0.6343], ["O", 0.3235, 0.1256, 0.5203], ["O", 0.8681, 0.3742, 0.9878], ["O", 0.0269, 0.6195, 0.7156], ["O", 0.2322, 0.2569, 0.6367], ["O", 0.0584, 0.7567, 0.7943], ["O", 0.8748, 0.7042, 0.516], ["Ga", 0.7592, 0.9542, 0.8463], ["Ga", 0.3282, 0.1104, 0.6473], ["O", 0.2503, 0.678, 0.7379], ["O", 0.3734, 0.8941, 0.9845], ["O", 0.4966, 0.3146, 0.487], ["O", 0.0561, 0.016, 0.4318], ["O", 0.6304, 0.0219, 0.745], ["Ga", 0.3492, 0.3624, 0.6621], ["Ga", 0.9727, 0.5913, 0.5403], ["O", 0.8467, 0.5823, 0.82], ["O", 0.8907, 0.1117, 0.5768], ["O", 0.8889, 0.0395, 0.6662], ["O", 0.1042, 0.4728, 0.6571], ["O", 0.9681, 0.6208, 0.5945], ["Ba", 0.5815, 0.8354, 0.6846], ["Ba", 0.2079, 0.6644, 0.9004], ["Ga", 0.5359, 0.9675, 0.7877], ["O", 0.8863, 0.7512, 0.9572], ["O", 0.0916, 0.2044, 0.7058], ["Ba", 0.9424, 0.9001, 0.5571], ["O", 0.2915, 0.4925, 0.9547], ["O", 0.2187, 0.3965, 0.5061], ["O", 0.0284, 0.2244, 0.4884], ["O", 0.4339, 0.1053, 0.6068], ["Ba", 0.4375, 0.3673, 0.7589], ["O", 0.0322, 0.498, 0.4436], ["O", 0.1975, 0.9245, 0.5856], ["Ba", 0.0844, 0.2536, 0.5656], ["Ga", 0.0653, 0.3915, 0.4843], ["Ga", 0.6764, 0.5238, 0.9173], ["O", 0.421, 0.8534, 0.7695], ["Ba", 0.4681, 0.0362, 0.9226], ["O", 0.022, 0.9468, 0.7317], ["Ba", 0.7561, 0.2704, 0.5079], ["Ga", 0.1209, 0.5741, 0.6131], ["O", 0.381, 0.869, 0.4109], ["O", 0.6406, 0.4067, 0.5651], ["Ga", 0.2059, 0.4703, 0.8246], ["O", 0.7634, 0.6997, 0.4371], ["O", 0.8888, 0.873, 0.4051], ["O", 0.7583, 0.123, 0.8452], ["O", 0.7028, 0.6826, 0.9001]]}, "structure_after_r2scan": {"lattice_angstrom": [[10.88, 0.0, 0.0], [0.0, 10.88, 0.0], [0.0, 0.0, 34.347]], "sites_fractional": [["Si", 0.9848, 0.9803, 0.3899], ["Si", 0.2731, 0.2606, 0.3955], ["Si", 0.9715, 0.4661, 0.3986], ["Si", 0.2812, 0.759, 0.3962], ["Si", 0.473, 0.982, 0.4058], ["Si", 0.7611, 0.2598, 0.3974], ["Si", 0.4688, 0.4777, 0.3902], ["Si", 0.7801, 0.7662, 0.3945], ["Si", 0.1199, 0.3676, 0.3594], ["Si", 0.3807, 0.119, 0.3585], ["Si", 0.1322, 0.8675, 0.3561], ["Si", 0.3735, 0.625, 0.3523], ["Si", 0.6247, 0.3713, 0.3572], ["Si", 0.8717, 0.1267, 0.3559], ["Si", 0.6229, 0.8779, 0.3632], ["Si", 0.88, 0.6191, 0.3566], ["Si", 0.9996, 0.2475, 0.3166], ["Si", 0.2512, 0.9991, 0.3173], ["Si", 0.003, 0.7466, 0.3165], ["Si", 0.243, 0.4964, 0.317], ["Si", 0.5014, 0.2473, 0.3172], ["Si", 0.7449, 0.9983, 0.3183], ["Si", 0.5048, 0.7538, 0.3175], ["Si", 0.7481, 0.4985, 0.3172], ["Si", 0.125, 0.125, 0.2772], ["Si", 0.375, 0.375, 0.2772], ["Si", 0.125, 0.625, 0.2772], ["Si", 0.375, 0.875, 0.2772], ["Si", 0.625, 0.125, 0.2772], ["Si", 0.875, 0.375, 0.2772], ["Si", 0.625, 0.625, 0.2772], ["Si", 0.875, 0.875, 0.2772], ["Si", 0.0, 0.0, 0.2376], ["Si", 0.25, 0.25, 0.2376], ["Si", 0.0, 0.5, 0.2376], ["Si", 0.25, 0.75, 0.2376], ["Si", 0.5, 0.0, 0.2376], ["Si", 0.75, 0.25, 0.2376], ["Si", 0.5, 0.5, 0.2376], ["Si", 0.75, 0.75, 0.2376], ["Si", 0.125, 0.375, 0.198], ["Si", 0.375, 0.125, 0.198], ["Si", 0.125, 0.875, 0.198], ["Si", 0.375, 0.625, 0.198], ["Si", 0.625, 0.375, 0.198], ["Si", 0.875, 0.125, 0.198], ["Si", 0.625, 0.875, 0.198], ["Si", 0.875, 0.625, 0.198], ["Si", 0.0, 0.25, 0.1584], ["Si", 0.25, 0.0, 0.1584], ["Si", 0.0, 0.75, 0.1584], ["Si", 0.25, 0.5, 0.1584], ["Si", 0.5, 0.25, 0.1584], ["Si", 0.75, 0.0, 0.1584], ["Si", 0.5, 0.75, 0.1584], ["Si", 0.75, 0.5, 0.1584], ["Si", 0.125, 0.125, 0.1188], ["Si", 0.375, 0.375, 0.1188], ["Si", 0.125, 0.625, 0.1188], ["Si", 0.375, 0.875, 0.1188], ["Si", 0.625, 0.125, 0.1188], ["Si", 0.875, 0.375, 0.1188], ["Si", 0.625, 0.625, 0.1188], ["Si", 0.875, 0.875, 0.1188], ["Si", 0.0, 0.9996, 0.0774], ["Si", 0.2476, 0.2536, 0.0789], ["Si", 0.9976, 0.5055, 0.0791], ["Si", 0.2465, 0.7558, 0.0766], ["Si", 0.4958, 0.0041, 0.0811], ["Si", 0.7514, 0.2474, 0.0803], ["Si", 0.4944, 0.5071, 0.0779], ["Si", 0.7534, 0.7464, 0.0782], ["Si", 0.1274, 0.3847, 0.0393], ["Si", 0.3735, 0.1289, 0.0405], ["Si", 0.1171, 0.8771, 0.034], ["Si", 0.3756, 0.6375, 0.0346], ["Si", 0.6276, 0.3782, 0.0436], ["Si", 0.8766, 0.1276, 0.0379], ["Si", 0.6222, 0.8793, 0.0433], ["Si", 0.8853, 0.6328, 0.0362], ["Si", 0.9821, 0.2817, 0.0015], ["Si", 0.2646, 0.9946, 0.999], ["Si", 0.0163, 0.7435, 0.986], ["Si", 0.2254, 0.5297, 0.9978], ["Si", 0.5229, 0.238, 0.0052], ["Si", 0.7206, 0.0202, 0.0031], ["Si", 0.4858, 0.795, 0.9978], ["Si", 0.7707, 0.4789, 0.0049], ["Ga", 0.9587, 0.0933, 0.7094], ["Ga", 0.0032, 0.9203, 0.7815], ["O", 0.0556, 0.1407, 0.8857], ["O", 0.4727, 0.102, 0.7961], ["Ga", 0.3415, 0.2147, 0.8573], ["Ga", 0.5187, 0.8135, 0.5813], ["O", 0.9517, 0.4318, 0.5247], ["O", 0.2946, 0.0537, 0.8666], ["O", 0.3058, 0.4618, 0.6984], ["Ga", 0.0765, 0.3023, 0.6618], ["O", 0.5579, 0.7877, 0.9559], ["Ga", 0.2615, 0.8423, 0.6264], ["O", 0.6587, 0.2873, 0.7065], ["O", 0.2865, 0.2827, 0.9061], ["O", 0.0671, 0.8671, 0.8666], ["O", 0.7059, 0.2018, 0.4359], ["Ga", 0.9657, 0.8268, 0.9104], ["Ga", 0.5922, 0.0707, 0.589], ["Ga", 0.5995, 0.1803, 0.8261], ["O", 0.6753, 0.1737, 0.6258], ["O", 0.4157, 0.7843, 0.6225], ["O", 0.6334, 0.9173, 0.6042], ["O", 0.4982, 0.3776, 0.6387], ["Ga", 0.1, 0.6272, 0.7618], ["Ba", 0.7569, 0.5306, 0.7421], ["O", 0.4832, 0.0383, 0.4543], ["Ba", 0.9376, 0.7891, 0.672], ["Ga", 0.9491, 0.7373, 0.8326], ["O", 0.506, 0.5517, 0.4293], ["O", 0.4315, 0.8907, 0.538], ["O", 0.6224, 0.1313, 0.9904], ["O", 0.2254, 0.489, 0.5816], ["O", 0.0977, 0.0426, 0.8033], ["Ga", 0.9129, 0.5178, 0.8663], ["Ga", 0.5503, 0.9702, 0.5045], ["Ga", 0.3828, 0.6714, 0.7691], ["Ga", 0.4028, 0.3894, 0.9306], ["O", 0.5975, 0.1022, 0.5361], ["O", 0.6413, 0.5602, 0.4961], ["Ga", 0.491, 0.4855, 0.4759], ["O", 0.2783, 0.3137, 0.8188], ["Ga", 0.276, 0.9729, 0.5379], ["Ga", 0.6997, 0.1706, 0.745], ["Ga", 0.5732, 0.2446, 0.6633], ["Ga", 0.8493, 0.145, 0.625], ["O", 0.6695, 0.8598, 0.5003], ["O", 0.2332, 0.687, 0.4332], ["O", 0.8663, 0.8746, 0.8101], ["O", 0.9698, 0.671, 0.8829], ["Ba", 0.8285, 0.1849, 0.9187], ["O", 0.2407, 0.0661, 0.957], ["O", 0.1027, 0.4696, 0.7792], ["Ba", 0.5753, 0.6404, 0.84], ["Ga", 0.1594, 0.1842, 0.9272], ["O", 0.8149, 0.8964, 0.8935], ["O", 0.0748, 0.4556, 0.8604], ["O", 0.7951, 0.4259, 0.8907], ["Ga", 0.5779, 0.5548, 0.546], ["Ga", 0.1205, 0.1037, 0.4688], ["O", 0.3713, 0.3702, 0.4063], ["O", 0.1707, 0.7011, 0.6453], ["O", 0.1346, 0.977, 0.5059], ["Ga", 0.1819, 0.5812, 0.691], ["O", 0.6874, 0.5261, 0.9691], ["O", 0.1203, 0.6577, 0.5256], ["O", 0.3148, 0.5978, 0.8172], ["O", 0.8636, 0.367, 0.4095], ["O", 0.6574, 0.2798, 0.7862], ["Ga", 0.243, 0.5438, 0.5299], ["Ga", 0.7223, 0.7084, 0.4864], ["O", 0.7427, 0.9665, 0.9593], ["O", 0.5246, 0.5797, 0.7642], ["O", 0.2536, 0.1924, 0.4406], ["O", 0.7394, 0.6676, 0.6834], ["Ba", 0.984, 0.2582, 0.8085], ["O", 0.0906, 0.8165, 0.947], ["O", 0.0343, 0.2362, 0.9591], ["Ba", 0.0413, 0.7584, 0.4572], ["O", 0.2682, 0.9646, 0.6654], ["O", 0.8684, 0.1627, 0.7486], ["O", 0.5083, 0.4858, 0.9025], ["O", 0.4149, 0.5486, 0.5222], ["O", 0.4765, 0.2768, 0.9616], ["O", 0.6121, 0.6747, 0.5793], ["O", 0.5076, 0.2187, 0.8687], ["Ba", 0.7435, 0.4966, 0.6232], ["O", 0.1119, 0.6175, 0.9808], ["O", 0.4136, 0.1959, 0.6846], ["Ga", 0.1336, 0.0171, 0.8569], ["Ba", 0.2661, 0.0159, 0.7416], ["Ga", 0.7244, 0.7993, 0.9384], ["Ba", 0.4172, 0.3113, 0.5628], ["Ga", 0.3961, 0.1853, 0.4731], ["O", 0.6094, 0.8807, 0.8275], ["O", 0.9351, 0.2913, 0.633], ["O", 0.3219, 0.1291, 0.5187], ["O", 0.8675, 0.3725, 0.9872], ["O", 0.0233, 0.6177, 0.7146], ["O", 0.2302, 0.2541, 0.6345], ["O", 0.0655, 0.7591, 0.7927], ["O", 0.8673, 0.7053, 0.5154], ["Ga", 0.7559, 0.944, 0.8453], ["Ga", 0.3255, 0.1067, 0.6448], ["O", 0.2485, 0.6721, 0.7358], ["O", 0.3738, 0.8939, 0.985], ["O", 0.4894, 0.3185, 0.4857], ["O", 0.0475, 0.0149, 0.4313], ["O", 0.6362, 0.0109, 0.7407], ["Ga", 0.3474, 0.3568, 0.661], ["Ga", 0.9657, 0.5924, 0.539], ["O", 0.8551, 0.5941, 0.8194], ["O", 0.8908, 0.1071, 0.5754], ["O", 0.8854, 0.0364, 0.6646], ["O", 0.1002, 0.4697, 0.6555], ["O", 0.9621, 0.6167, 0.5936], ["Ba", 0.576, 0.8303, 0.6805], ["Ba", 0.2043, 0.6521, 0.9051], ["Ga", 0.5423, 0.9514, 0.783], ["O", 0.8831, 0.7548, 0.9579], ["O", 0.0908, 0.1995, 0.7032], ["Ba", 0.9494, 0.8986, 0.5541], ["O", 0.2888, 0.4866, 0.9564], ["O", 0.2101, 0.4009, 0.5038], ["O", 0.0222, 0.2277, 0.4861], ["O", 0.4315, 0.1069, 0.6044], ["Ba", 0.4329, 0.3552, 0.7585], ["O", 0.0247, 0.5027, 0.442], ["O", 0.196, 0.925, 0.5838], ["Ba", 0.0772, 0.254, 0.5622], ["Ga", 0.0573, 0.3942, 0.4816], ["Ga", 0.672, 0.5197, 0.9174], ["O", 0.4281, 0.8387, 0.7634], ["Ba", 0.4679, 0.0413, 0.9255], ["O", 0.0203, 0.9441, 0.7296], ["Ba", 0.7476, 0.2764, 0.5035], ["Ga", 0.1157, 0.5711, 0.6115], ["O", 0.3733, 0.8717, 0.4113], ["O", 0.6325, 0.4086, 0.5634], ["Ga", 0.2006, 0.4666, 0.8229], ["O", 0.7663, 0.6978, 0.4359], ["O", 0.8832, 0.8749, 0.4037], ["O", 0.7459, 0.1124, 0.8456], ["O", 0.6973, 0.6781, 0.9003]]}, "definitions": "The barrier for holes is the channel's valence edge less the insulator's, and that for electrons is the insulator's conduction edge less the channel's. By our own rule, the glass's valence edge passes over one filled level for every 20 anions, which in oxides usually puts it 0.2 to 0.7 eV under the highest, and with nitrogen can put it further. Its conduction edge passes over up to as many empty levels that are spread over fewer than ten atoms.", "run_times": ["r²SCAN and HSE06 on the channel's crystal in our DFT code (8 atoms): 26 s on 16 vCPUs (Intel Xeon).", "melt, quench and vibrations of the glass with PET-MAD, 6 runs (113 atoms): 2,467 to 2,678 s each on 4 vCPUs (AMD EPYC).", "r²SCAN relaxation of the glass in our DFT code, 6 runs (113 atoms): 236 to 598 s each on 16 vCPUs (AMD EPYC, Intel Xeon).", "levels of the glass in our DFT code, once with HSE06 and twice with dielectric-dependent PBE0, 6 runs (113 atoms): 511 to 1,018 s each on 16 vCPUs (AMD EPYC, Intel Xeon).", "melt and quench of the insulator on the channel with PET-MAD, 10 runs (231 atoms): 974 to 4,898 s each on 16 vCPUs (AMD EPYC, Intel Xeon).", "r²SCAN relaxation of the stack in our DFT code, 10 runs (231 atoms): 194 to 571 s each on 16 vCPUs (AMD EPYC, Intel Xeon)."]}